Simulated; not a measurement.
{"material": "amorphous Tm₀.₇Sc₀.₃O₀.₉₁N₀.₃₉ on GaN", "family": "amorphous insulators on GaN and silicon carbide", "design": {"channel": "GaN", "host": "Tm", "guest": "Sc", "share": 0.3, "nitrogen": 0.3}, "what": "one cell of amorphous Tm₀.₇Sc₀.₃O₀.₉₁N₀.₃₉", "formula": "Sc14Tm32N18O42", "method": "Quenched from the melt with the learned potential PET-MAD, which also gave the vibrations, and relaxed with its cell in r²SCAN (our DFT code). The gap with vibrations is from one snapshot, so its difference from the gap at rest is noisy. A gap is at Γ. It passes over one filled level for every 20 anions, and up to as many empty ones that are spread over fewer than ten atoms. The optical permittivity is from r²SCAN in VASP.", "check_against_measurements": {"summary": "Barriers for holes were compared with 18 photoemission values from three groups, mostly of simple oxides on GaN. A change of insulator within one group's values was 0.63 eV off, against 1.03 eV for predicting no change, but among the metal oxides alone it was hardly better than predicting no change. Barriers for electrons failed the same check (1.6 eV off, no better than no change), and oxynitrides, the interface's own dipole and the other properties are unchecked.", "properties": {"barrier for holes": {"bar": "missed, with an error in a change of 0.63 eV, where 0.5 was allowed and predicting no change gives 1.03", "least_change_taken_as_resolved": "0.65 eV"}}, "failed": {"barrier for electrons": "an error in a change of 1.63 eV, against a bar of 0.50 and 1.60 for predicting no change"}}, "known_limit": "Against 12 measured cases on GaN and SiC, ten of this method's conduction edges were within about 0.8 eV, as often high as low. MgO's was about 3 eV too low, and that of an oxide of Al and Ti 1.5 eV too high. So a change in the barrier for electrons between insulators was no better than predicting none. Where our DFT code holds a lanthanide's 4f shell in the core, it uses pslibrary's PAW files with an added f projector. That projector was set by agreement with VASP, so a repeat in VASP isn't wholly independent.", "caveats": ["The learned potential treated Tm as Lu. DFT has Tm with its 4f shell in the core, so the edges leave out any 4f levels.", "By our own rule, a cell is partly crystallised if its cations' strongest Bragg peak is over half a perfect crystal's. Glassy ones have 0.15 to 0.4 of it, and some lie between.", "The hybrid's gaps of these glasses can miss those of real films by about 2 eV either way. Silica's is 9.9 eV against a measured 8.9 (Afanas'ev and Stesmans, 2000), and MgO's barriers on GaN are 2.3 eV for holes and 0.1 for electrons, against a measured 1.2 and 2.8 (Supardan and colleagues, 2019)."], "quench_ps": 14.1, "partly_crystallised": false, "density_g_cm3": 7.695, "optical_permittivity_zz": 4.702, "gap_ev": {"r2scan": 2.757, "hse06": 3.523, "dielectric_dependent_pbe0": 3.959, "dielectric_dependent_pbe0_with_vibrations": 3.878}, "cations": {"Sc": {"anions_around": 5.214, "median_bond_angstrom": 2.115}, "Tm": {"anions_around": 5.781, "median_bond_angstrom": 2.248}}, "largest_force_left_ev_angstrom": 0.016, "structure_from_learned_potential": {"lattice_angstrom": [[11.417, 0.0, 0.0], [0.0, 11.417, 0.0], [0.0, 0.0, 11.417]], "sites_fractional": [["Sc", 0.0649, 0.0108, 0.2213], ["O", 0.6643, 0.5407, 0.6911], ["O", 0.8918, 0.7758, 0.6426], ["Sc", 0.8037, 0.9105, 0.7569], ["Tm", 0.9393, 0.9921, 0.4614], ["O", 0.6433, 0.0837, 0.5022], ["N", 0.7022, 0.9464, 0.0945], ["Tm", 0.7266, 0.5088, 0.2443], ["O", 0.0465, 0.5601, 0.3852], ["O", 0.5454, 0.898, 0.3276], ["O", 0.338, 0.1693, 0.668], ["O", 0.5754, 0.2449, 0.6601], ["O", 0.0866, 0.0632, 0.5574], ["N", 0.9562, 0.9222, 0.8544], ["Tm", 0.8076, 0.8201, 0.1959], ["Sc", 0.6025, 0.7237, 0.7107], ["Tm", 0.2963, 0.6771, 0.0766], ["O", 0.9149, 0.4823, 0.8712], ["Sc", 0.5891, 0.2386, 0.4065], ["Tm", 0.384, 0.4412, 0.301], ["O", 0.9458, 0.2772, 0.5525], ["Sc", 0.3178, 0.1858, 0.2216], ["Tm", 0.1492, 0.5249, 0.5718], ["Tm", 0.6407, 0.8853, 0.49], ["Tm", 0.5881, 0.0448, 0.2185], ["O", 0.337, 0.5414, 0.5905], ["O", 0.179, 0.105, 0.1117], ["Tm", 0.1092, 0.4686, 0.2255], ["N", 0.4787, 0.713, 0.8326], ["O", 0.0818, 0.6359, 0.0782], ["N", 0.9644, 0.8973, 0.1212], ["O", 0.1455, 0.4524, 0.7564], ["Tm", 0.1203, 0.2166, 0.4322], ["Sc", 0.5996, 0.3027, 0.0979], ["N", 0.2548, 0.848, 0.9947], ["Tm", 0.8944, 0.423, 0.4485], ["O", 0.4435, 0.0006, 0.8423], ["N", 0.4507, 0.0852, 0.094], ["N", 0.3948, 0.9389, 0.5648], ["Tm", 0.3717, 0.973, 0.3827], ["Sc", 0.2473, 0.0272, 0.6196], ["O", 0.7336, 0.737, 0.837], ["Sc", 0.8455, 0.2423, 0.2005], ["Tm", 0.861, 0.6243, 0.7613], ["Tm", 0.6103, 0.3804, 0.7922], ["Tm", 0.0826, 0.2283, 0.0035], ["O", 0.6102, 0.2307, 0.9351], ["Tm", 0.6104, 0.5242, 0.5001], ["N", 0.7665, 0.3651, 0.0737], ["O", 0.0338, 0.6788, 0.8387], ["Tm", 0.3585, 0.5738, 0.784], ["Tm", 0.3887, 0.3421, 0.5945], ["Sc", 0.2182, 0.2758, 0.7633], ["O", 0.7279, 0.3435, 0.475], ["Tm", 0.5085, 0.062, 0.6684], ["O", 0.8642, 0.0346, 0.6354], ["N", 0.9117, 0.1612, 0.0525], ["O", 0.5574, 0.5473, 0.3017], ["O", 0.5566, 0.4731, 0.9601], ["O", 0.2615, 0.7235, 0.7311], ["N", 0.0539, 0.2189, 0.8119], ["O", 0.3301, 0.7866, 0.3651], ["N", 0.1862, 0.9588, 0.7648], ["N", 0.216, 0.3272, 0.295], ["N", 0.2844, 0.5356, 0.955], ["O", 0.9661, 0.124, 0.3281], ["N", 0.7666, 0.6422, 0.1222], ["O", 0.4281, 0.3408, 0.1532], ["O", 0.4133, 0.389, 0.7798], ["Tm", 0.9667, 0.3636, 0.7249], ["N", 0.6711, 0.2181, 0.2428], ["Tm", 0.0888, 0.7967, 0.7057], ["Tm", 0.1544, 0.7275, 0.3472], ["Tm", 0.063, 0.811, 0.9841], ["O", 0.4512, 0.136, 0.339], ["Tm", 0.6031, 0.6578, 0.9864], ["Tm", 0.3845, 0.3825, 0.974], ["O", 0.219, 0.074, 0.3404], ["O", 0.79, 0.3035, 0.7647], ["O", 0.2691, 0.238, 0.93], ["O", 0.6365, 0.9043, 0.6792], ["O", 0.0611, 0.4051, 0.0496], ["O", 0.9466, 0.5283, 0.6068], ["O", 0.0455, 0.8781, 0.3529], ["Sc", 0.0239, 0.0541, 0.7466], ["Tm", 0.919, 0.697, 0.4777], ["O", 0.9113, 0.4069, 0.2585], ["N", 0.1352, 0.7208, 0.5322], ["Tm", 0.3517, 0.7413, 0.5557], ["N", 0.5479, 0.7104, 0.5196], ["Sc", 0.1098, 0.5324, 0.9199], ["O", 0.1976, 0.33, 0.5665], ["Tm", 0.3038, 0.044, 0.9827], ["Sc", 0.3414, 0.8449, 0.8321], ["Tm", 0.5865, 0.0382, 0.9552], ["Sc", 0.8631, 0.9946, 0.0034], ["N", 0.4852, 0.3785, 0.4465], ["O", 0.7529, 0.0587, 0.8651], ["O", 0.2655, 0.587, 0.249], ["O", 0.4765, 0.7043, 0.1153], ["Sc", 0.7952, 0.2362, 0.9315], ["Tm", 0.7638, 0.2011, 0.605], ["O", 0.7829, 0.576, 0.4148], ["Tm", 0.8903, 0.5029, 0.0511], ["Tm", 0.494, 0.7215, 0.2975], ["O", 0.8086, 0.849, 0.4016]]}, "structure_after_r2scan": {"lattice_angstrom": [[11.381, -0.156, -0.148], [-0.156, 11.475, -0.153], [-0.148, -0.153, 11.506]], "sites_fractional": [["Sc", 0.0513, 0.0533, 0.1952], ["O", 0.6712, 0.5554, 0.6868], ["O", 0.8929, 0.7784, 0.641], ["Sc", 0.8092, 0.9119, 0.7499], ["Tm", 0.9244, 0.9807, 0.4492], ["O", 0.6261, 0.0913, 0.5128], ["N", 0.7142, 0.8881, 0.0819], ["Tm", 0.7176, 0.4933, 0.2397], ["O", 0.0535, 0.5467, 0.3922], ["O", 0.519, 0.8992, 0.3294], ["O", 0.3349, 0.1765, 0.6651], ["O", 0.5719, 0.2629, 0.6526], ["O", 0.0854, 0.0575, 0.55], ["N", 0.9566, 0.9355, 0.8546], ["Tm", 0.8386, 0.7995, 0.2062], ["Sc", 0.6051, 0.7371, 0.7137], ["Tm", 0.3062, 0.6905, 0.0786], ["O", 0.9027, 0.4837, 0.8691], ["Sc", 0.5821, 0.2296, 0.4021], ["Tm", 0.3925, 0.4393, 0.2947], ["O", 0.9468, 0.2782, 0.5548], ["Sc", 0.2967, 0.1936, 0.2364], ["Tm", 0.1579, 0.5235, 0.5862], ["Tm", 0.6204, 0.9, 0.4924], ["Tm", 0.6273, 0.9954, 0.2176], ["O", 0.3461, 0.5454, 0.5993], ["O", 0.1917, 0.1187, 0.1022], ["Tm", 0.1105, 0.4654, 0.2296], ["N", 0.4922, 0.7546, 0.8461], ["O", 0.1082, 0.6571, 0.0816], ["N", 0.98, 0.9036, 0.1264], ["O", 0.1414, 0.4547, 0.7658], ["Tm", 0.1077, 0.2134, 0.4453], ["Sc", 0.5767, 0.2316, 0.1064], ["N", 0.2698, 0.8646, 0.9938], ["Tm", 0.8959, 0.4185, 0.4464], ["O", 0.4367, 0.0111, 0.8363], ["N", 0.5054, 0.0622, 0.0764], ["N", 0.394, 0.9469, 0.5631], ["Tm", 0.3594, 0.9787, 0.3796], ["Sc", 0.2469, 0.0285, 0.6199], ["O", 0.7429, 0.7549, 0.8331], ["Sc", 0.8415, 0.2346, 0.2048], ["Tm", 0.8577, 0.6269, 0.7639], ["Tm", 0.6148, 0.3924, 0.7882], ["Tm", 0.0902, 0.2336, 0.9937], ["O", 0.5854, 0.2634, 0.9235], ["Tm", 0.614, 0.5327, 0.496], ["N", 0.751, 0.3378, 0.0788], ["O", 0.0338, 0.6842, 0.846], ["Tm", 0.3853, 0.5864, 0.7988], ["Tm", 0.3929, 0.3495, 0.5893], ["Sc", 0.2285, 0.2892, 0.7653], ["O", 0.7301, 0.3362, 0.4687], ["Tm", 0.505, 0.081, 0.6756], ["O", 0.8603, 0.0335, 0.625], ["N", 0.9282, 0.1475, 0.0699], ["O", 0.5568, 0.5521, 0.3014], ["O", 0.5542, 0.5181, 0.9233], ["O", 0.2644, 0.7174, 0.7372], ["N", 0.0637, 0.2195, 0.8049], ["O", 0.3129, 0.7936, 0.3705], ["N", 0.1835, 0.9539, 0.7567], ["N", 0.2096, 0.3285, 0.3016], ["N", 0.2955, 0.5437, 0.9582], ["O", 0.9569, 0.1252, 0.3339], ["N", 0.7777, 0.6212, 0.1237], ["O", 0.4316, 0.3254, 0.1502], ["O", 0.4103, 0.3953, 0.7765], ["Tm", 0.9662, 0.3639, 0.7311], ["N", 0.6748, 0.183, 0.2508], ["Tm", 0.0906, 0.7912, 0.7068], ["Tm", 0.1446, 0.7195, 0.3454], ["Tm", 0.0776, 0.824, 0.9841], ["O", 0.4316, 0.1451, 0.339], ["Tm", 0.624, 0.6815, 0.003], ["Tm", 0.4101, 0.3915, 0.9707], ["O", 0.1973, 0.0726, 0.3308], ["O", 0.7872, 0.2904, 0.7711], ["O", 0.2814, 0.2487, 0.9303], ["O", 0.6336, 0.9135, 0.6855], ["O", 0.0636, 0.412, 0.0463], ["O", 0.9485, 0.5266, 0.6127], ["O", 0.9759, 0.8105, 0.3652], ["Sc", 0.0269, 0.0557, 0.7388], ["Tm", 0.9316, 0.6796, 0.489], ["O", 0.9126, 0.4004, 0.2564], ["N", 0.1381, 0.7176, 0.533], ["Tm", 0.3445, 0.7466, 0.5595], ["N", 0.5423, 0.716, 0.5178], ["Sc", 0.1164, 0.5437, 0.9279], ["O", 0.198, 0.3365, 0.5702], ["Tm", 0.3337, 0.0623, 0.986], ["Sc", 0.3348, 0.8571, 0.8295], ["Tm", 0.5872, 0.949, 0.9372], ["Sc", 0.8641, 0.9834, 0.0049], ["N", 0.4905, 0.3821, 0.4402], ["O", 0.7363, 0.0477, 0.8816], ["O", 0.2787, 0.5893, 0.2562], ["O", 0.4889, 0.7116, 0.1256], ["Sc", 0.7616, 0.2215, 0.9301], ["Tm", 0.7616, 0.2044, 0.5991], ["O", 0.7859, 0.5702, 0.4104], ["Tm", 0.8792, 0.4744, 0.0485], ["Tm", 0.4749, 0.7173, 0.3089], ["O", 0.7614, 0.9074, 0.3622]]}, "run_times": ["r²SCAN and HSE06 on the channel's crystal in our DFT code (4 atoms): 11 s on 16 vCPUs (Intel Xeon).", "melt, quench and vibrations of the glass with PET-MAD, 6 runs (106 atoms): 670 to 1,798 s each on 4 vCPUs (AMD EPYC, Intel Xeon).", "r²SCAN relaxation of the glass in our DFT code, 6 runs (106 atoms): 240 to 639 s each on 16 vCPUs (Intel Xeon).", "levels of the glass in our DFT code, once with HSE06 and twice with dielectric-dependent PBE0, 6 runs (106 atoms): 385 to 1,136 s each on 16 vCPUs (Intel Xeon).", "melt and quench of the insulator on the channel with PET-MAD, 10 runs (284 atoms): 977 to 1,979 s each on 16 vCPUs (AMD EPYC, Intel Xeon).", "r²SCAN relaxation of the stack in our DFT code, 10 runs (374 atoms): 636 to 2,312 s each on 16 vCPUs (Intel Xeon)."]}